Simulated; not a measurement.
{"material": "amorphous Fe₅₈B₂₁Co₁₆Zr₅", "nominal_atomic_percent": {"B": 21.0, "Co": 16.0, "Fe": 58.0, "Zr": 5.0}, "how_its_cells_were_made": "The learned potential PET-OMat-S 1.0 cooled 4 melts of about 100 atoms (starting temperature 2700 to 2900 K) at 73 to 81 K/ps, with its pressure corrected to DFT's, to 45% of their starting temperature, and then to 300 K in a few ps. VASP, in r²SCAN at one k-point, with collinear spin from a ferromagnetic start, then relaxed each glass's atoms and volume at 0 K. So fast a quench leaves more disorder than a real glass has, and the composition may really crystallise or unmix.", "cell": "Number 2 of 4. One cell's values scatter about the glass's.", "atoms_in_the_cell": {"B": 22, "Co": 16, "Fe": 59, "Zr": 5}, "structure": {"method": "A learned potential's quench, relaxed in r²SCAN by VASP.", "cubic_cell_side_angstrom": 10.321, "positions_angstrom": {"B": [[7.78, 2.74, 3.56], [7.93, 9.46, 7.12], [4.66, 4.84, 3.02], [6.95, 6.4, 7.15], [1.47, 5.52, 4.41], [9.3, 6.74, 4.31], [8.68, 1.53, 0.6], [9.65, 3.37, 6.51], [1.33, 7.49, 10.12], [9.7, 4.91, 1.62], [7.21, 5.81, 8.76], [9.43, 0.15, 3.64], [1.13, 1.25, 5.51], [5.62, 0.23, 10.01], [1.6, 0.17, 8.52], [4.5, 7.78, 4.89], [5.65, 2.56, 6.5], [6.98, 2.39, 7.65], [2.32, 0.97, 9.95], [0.6, 8.1, 6.8], [7.74, 7.62, 4.29], [7.04, 5.16, 1.06]], "Co": [[5.22, 1.9, 8.5], [6.72, 4.59, 3.08], [8.41, 1.12, 6.74], [8.06, 3.47, 1.51], [4.42, 8.44, 2.67], [9.97, 9.83, 5.72], [4.09, 4.05, 9.23], [2.14, 8.31, 8.4], [5.4, 9.67, 4.43], [6.48, 8.11, 6.18], [3.15, 7.45, 0.73], [5.38, 8.56, 0.37], [1.28, 9.46, 0.01], [1.28, 4.04, 2.29], [6.66, 1.8, 0.46], [1.61, 2.35, 3.84]], "Fe": [[1.89, 9.82, 6.57], [1.74, 1.22, 1.61], [7.04, 8.44, 2.39], [0.14, 6.85, 8.46], [9.89, 10.14, 1.48], [5.24, 3.97, 0.99], [8.86, 2.86, 8.58], [9.49, 1.8, 4.84], [8.92, 7.72, 6.21], [6.47, 1.47, 4.73], [5.43, 3.89, 4.88], [3.8, 3.98, 6.94], [2.65, 2.07, 8.2], [7.17, 7.06, 0.21], [5.12, 6.06, 5.96], [3.84, 10.15, 8.66], [8.85, 5.39, 10.02], [6.09, 0.36, 6.76], [7.66, 0.73, 8.87], [2.95, 9.01, 4.52], [0.88, 5.61, 0.42], [5.8, 2.41, 2.69], [0.05, 5.8, 6.06], [6.89, 3.86, 9.57], [7.72, 9.65, 0.4], [1.73, 8.66, 2.25], [4.27, 8.91, 6.65], [9.92, 9.48, 8.19], [3.49, 2.97, 2.55], [2.59, 5.94, 9.26], [1.12, 0.07, 3.85], [5.67, 0.09, 1.9], [7.57, 5.76, 5.27], [3.16, 5.2, 1.46], [7.67, 3.3, 5.81], [3.5, 9.87, 0.81], [1.37, 3.57, 5.81], [5.88, 6.74, 3.83], [3.59, 0.57, 3.01], [9.62, 7.82, 0.58], [8.64, 5.14, 7.44], [7.82, 0.83, 2.58], [9.89, 2.04, 2.51], [3.14, 6.59, 3.47], [0.09, 1.19, 9.72], [8.27, 6.31, 2.42], [2.27, 3.16, 0.13], [5.29, 6.37, 1.54], [7.78, 9.74, 4.82], [0.87, 7.79, 4.67], [8.12, 7.72, 8.46], [6.16, 9.15, 8.55], [3.17, 4.38, 4.47], [9.38, 8.52, 3.22], [6.18, 4.42, 7.39], [10.17, 3.26, 0.46], [4.21, 1.77, 0.44], [0.58, 6.47, 2.68], [0.38, 1.57, 7.32]], "Zr": [[9.56, 4.32, 4.0], [3.61, 1.48, 5.58], [2.59, 6.6, 6.41], [0.87, 4.21, 8.34], [4.96, 6.75, 8.71]]}}, "density": {"method": "The volume that VASP's r²SCAN gave after the learned potential's quench.", "known_error": "Against 31 measured amorphous metals it was 3% high on average, and its root-mean-square error in a change was 9%.", "g_per_cm3": 7.45}}